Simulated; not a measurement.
{"film": "amorphous InGaZnO₄", "defect": "an oxygen vacancy", "method": "Plane-wave PAW DFT in VASP 6.6.1, with the potentials In_d, Ga_d_GW, Zn, O and H, at 450 eV, in a periodic amorphous cell of about 72 metal atoms, made self-consistent at the one k-point (¼, ¼, ¼). Each run begins with a rough one in PBEsol, which in a charged cell gives a BRMIX warning, as it starts from neutral atoms. Every run is a single point at a structure that r²SCAN relaxed in our DFT code, in a cell that a learned potential had quenched. A defect's structure is a minimum from a search about one site. It needn't be the lowest there, nor its charge the stable one. The cell has one defect for about 100 O, and a uniform background cancels any charge. Its O are matched to the perfect film's by the least movement, which also names any vacant site, and a distance from the defect is from the nearest of that site and its H. r²SCAN and LAK are meta-GGAs, and HSE06 is a screened hybrid. A shift is a core electron's binding energy, as XPS sees it, less its element's mean in the perfect cell. An initial-state shift has no hole, and is that of the depth of r²SCAN's 1s level, for the metals too. A shift with the hole comes from the cost in total energy of taking an electron from one atom's O 1s, In 3d, Ga 2p or Zn 2p shell and out of the cell, while the valence electrons relax, without spin, and the atoms and the other core electrons are held. That cost less the 1s level's depth is set against its mean over eight O, or two atoms of that metal, drawn at random from the perfect cell, and the difference is added to the initial-state shift. A defect's cell is aligned with the perfect one on the levels of the half of the atoms that lie furthest from the defect. The atoms described are any hydroxyl's O, the nearest metal to any H on metal and, where electrons are trapped, the nearby metal or pair of metals whose spheres gain most s electrons in r²SCAN. Beside an H, those must also match the metals that hold the electrons in our DFT code. If that leaves no O or no metal, the most changed one is added, which is that within 4 Å whose 1s level the defect moves most, up or down. In, Ga and Zn count as bonded to O within 2.65, 2.35 and 2.5 Å, and to H within 2.45, 2.2 and 2.25, and H to O within 1.3.", "film's_making": "The film is modelled by 8 cubic, periodic and stoichiometric cells of 168 atoms, with no surface and no hydrogen of their own. A learned potential cooled each from a melt, at 10 K/ps from 1,900 to 700 K, at no pressure. r²SCAN relaxed the cells to zero pressure, though a cube keeps a shear stress of about 1 GPa, and aged them: it put a vacancy (neutral, and +2) or a proton at each O, or a hydride beside each metal atom, relaxed, undid that and relaxed again, and kept any form that was over 0.04 eV lower with no O–O or metal–metal bond. A wider search can still find lower ones. A sputtered or ALD film isn't made so, and its structure may differ.", "known_errors": "An initial-state shift can have the wrong sign beside a defect: in our first 450 or so defects, r²SCAN's hole added 0.4 to 1.0 eV at a hydroxyl, and took 0.3 to 1.0 eV from a metal with trapped electrons, 0.2 ± 0.1 from a hydride's metal and 0.1 ± 0.2 from an O beside a vacancy. Beside a charged defect that was alone, with no free carriers, the shifts would be roughly 0.2 eV higher for each positive charge and lower for each negative one, which can be 100% of them, and that isn't added. The few drawn atoms leave the zero of the shifts with a hole unsure by about 0.04 eV, or 8% of a shift of 0.5 eV. In five defects' cells, a cutoff of 600 eV or four k-points moved r²SCAN's shifts by at most 0.01 eV, or 2% of their mean size. Between gases, such shifts were within about 5% of those of PySCF with all electrons, though each metal had only two or three gases. No larger cell was tried, and no second code has repeated a film.", "lab_check": "Against hydroxyls' measured O 1s shifts in eight crystalline hydroxides and oxyhydroxides, r²SCAN's were 14% (0.16 eV) off on average, mostly too small, which passes our bar of 25%. LAK's and HSE06's were 12% off. In amorphous InGaZnO₄, ZnGa₂O₄ and ZnAl₂O₄, seven separations of O 1s from a metal's line, less the same in that metal's own oxide, were 92% (0.23 eV) off in r²SCAN, which misses that bar, though the sources themselves scatter by 0.1 to 0.3 eV. The shifts of metal–metal bonds in GaSe and InSe had the right sign and were 33% too small, but are too few for a test. No shift at a vacancy or a hydride was checked.", "series": "XPS shifts: oxygen vacancies in amorphous InGaZnO₄", "cell": {"name": "cell 8, site 114", "atoms_with_no_defect": "In24 Ga24 Zn24 O96", "side_Å": 12.92, "film's_density_g/cm³": 5.84}, "charge": "+2", "metals_about_the_vacant_site_in_the_perfect_film": "Ga2Zn", "atoms_within_4_Å_of_the_defect_or_described_below,_by_their_numbers_in_this_cell,_xyz_in_Å": "the vacant site: 0.00 0.00 0.00; O 81: 0.92 1.24 -0.92; Zn 55: -0.73 0.49 -1.67; Ga 39: 2.03 0.43 0.19; Ga 34: -1.90 1.50 1.09; O 147: -2.09 1.62 -0.72; O 78: -2.00 -0.89 -1.91; O 145: -0.49 2.13 1.97; O 142: -2.61 -0.12 1.41; O 137: 2.28 1.04 1.81; O 161: 0.36 -3.08 0.59; O 162: 3.08 -0.76 -0.64; O 151: -0.48 1.81 -3.06; In 20: -3.56 -0.57 -0.37; O 116: 1.07 -1.37 3.21; Ga 46: 0.48 -2.93 2.41; Ga 32: -1.31 -2.39 -2.72; In 7: 1.59 2.34 -2.66; Zn 49: 1.13 2.08 3.09; O 135: 0.33 -1.89 -3.40", "about_this_form": ["The film doesn't go back once this defect is undone, so its changes include a lasting rearrangement."], "atoms": [{"line": "O 1s of atom 151", "is": "the most changed O within 4 Å", "neighbours_(and_how_many_O_each_metal_has)": "Zn at 1.94 Å (4 O), In at 2.07 Å (6 O), In at 2.18 Å (6 O), In at 2.34 Å (6 O)", "from_the_defect_Å": 3.59, "in_the_perfect_film": "Zn at 1.89 Å (4 O), In at 2.22 Å (6 O), In at 2.23 Å (6 O), In at 2.27 Å (6 O)", "moved_from_there_Å": 0.27, "initial-state_shift_in_r²SCAN_eV": -0.43, "of_which_the_change_from_the_perfect_film_eV": -0.73, "shift_with_the_hole_eV": {"r²SCAN": -0.61, "LAK": -0.64, "HSE06": -0.64}}, {"line": "Ga 2p of atom 39", "is": "the most changed metal within 4 Å", "neighbours": "O at 1.75, 1.76 and 1.79 Å; nearest metal Ga at 3.04 Å", "from_the_defect_Å": 2.08, "in_the_perfect_film": "O at 1.83, 1.84, 1.85 and 1.86 Å; nearest metal Ga at 3.07 Å", "moved_from_there_Å": 0.37, "initial-state_shift_in_r²SCAN_eV": 0.81, "of_which_the_change_from_the_perfect_film_eV": 0.71, "shift_with_the_hole_eV": {"r²SCAN": 0.87, "LAK": 0.79, "HSE06": 0.98}}], "other_atoms_within_4_Å": {"columns": "the atom (and its neighbours), its distance from the defect in Å, its initial-state shift in r²SCAN, and the change in that from the perfect film, in eV", "rows": ["O 81 (InGaZn, was In2Ga) 1.79 0.27 0.39", "Zn 55 (4 O) 1.88 -0.12 -0.47", "Ga 34 (4 O) 2.65 -0.39 -0.31", "O 147 (InGaZn, was InGa2Zn) 2.74 -0.26 -0.59", "O 78 (In2GaZn) 2.90 0.07 -0.17", "O 145 (Ga2Zn) 2.94 -0.30 -0.34", "O 142 (InGaZn) 2.97 -0.20 -0.03", "O 137 (Ga2Zn, was InGa2Zn) 3.09 0.40 -0.12", "O 161 (Ga2, was InGa2) 3.15 -0.11 -0.46", "O 162 (InGa2) 3.24 0.62 0.32", "In 20 (6 O) 3.62 -0.12 0.06", "O 116 (Ga2Zn) 3.65 0.23 -0.07", "Ga 46 (4 O) 3.82 -0.13 -0.11", "Ga 32 (4 O) 3.84 0.03 -0.17", "In 7 (6 O) 3.88 0.02 0.18", "Zn 49 (5 O, was 4 O) 3.89 -0.33 -0.48", "O 135 (Ga2Zn) 3.91 0.46 -0.23"]}, "initial-state_shifts_in_r²SCAN_of_the_cell's_95_O": {"mean_change_from_the_perfect_film_of_the_11_within_4_Å_eV": -0.18, "greatest_eV": {"here": 0.96, "at_the_same_sites_in_the_perfect_film": 0.99}, "number_over_+0.8_eV": {"here": 1, "at_the_same_sites_in_the_perfect_film": 1}}, "rough_addition_to_the_shifts_beside_the_defect_if_it_were_alone,_with_no_background_or_free_carriers,_as_a_point_charge_in_the_film's_calculated_static_permittivity_eV": 0.4, "mean_seconds_for_one_hole_on_16_vCPUs,_with_the_last_two_starting_from_r²SCAN's_orbitals": {"the start in PBEsol": 320, "r²SCAN": 537, "LAK": 600, "HSE06": 3384}, "run_times": ["r²SCAN ground state, with core levels and field gradients, in VASP, 2 runs (167 to 168 atoms): 487 to 492 s each on 16 vCPUs (AMD EPYC, Intel Xeon).", "single points with a core hole in r²SCAN, then LAK, then HSE06, in VASP, 2 runs (167 atoms): 4,722 to 4,964 s each on 16 vCPUs (AMD EPYC).", "LAK ground state, with core levels and field gradients, in VASP (167 atoms): 964 s on 16 vCPUs (Intel Xeon).", "HSE06 ground state, with core levels and field gradients, in VASP (167 atoms): 3,948 s on 16 vCPUs (AMD EPYC)."]}